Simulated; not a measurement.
{"formula": "Hg3AsSe4Br", "space_group": "P6_3mc", "property": "electronic permittivity and Born charges", "method": {"name": "HSE06 perturbation theory, with the ions held, on the structure from r²SCAN+rVV10", "program": "dft", "known_error": "In our tests of HSE06 on 19 crystals without moments, the electronic permittivity was typically 2% from the measured one, and at worst 35% too low."}, "notes": ["The indices and the reflectance, at normal incidence, hold well below the gap and above the vibrations, and the polarisability is by Clausius and Mossotti's relation. A single permittivity is a mean over directions, and the single index and the reflectance follow from the mean electronic permittivity. The principal indices are listed lowest first, and the birefringence is their spread.", "Tensors have x along a and y in the plane of a and b, and a Born tensor is that of the atom at its site's listed position, with a row for each direction of the field. An element's sites are numbered in the structure's order.", "The structure's stability wasn't tested in HSE06.", "The values leave out spin–orbit coupling.", "The remaining notes are on the crystal's structure and ground state.", "The gap in r²SCAN+rVV10 is typically 20 to 30% too narrow, by our tests."], "caution": "Some of these results are doubtful; see the notes after them.", "structure": {"cell": {"a": 7.768, "c": 9.442}, "sites": [["Hg", "6c", 0.4971, 0.5029, 0], ["As", "2a", 0, 0, 0.02], ["Se", "2b", "1/3", "2/3", 0.1422], ["Se", "6c", 0.1496, 0.8504, 0.3779], ["Br", "2b", "1/3", "2/3", 0.7182]], "relaxed_in": "r²SCAN+rVV10", "starting_structure": "a measured one from the Crystallography Open Database"}, "values": {"electronic_permittivity": 7.68, "refractive_index": 2.77, "principal_refractive_indices": [2.4, 2.94, 2.94], "birefringence": 0.54, "reflectance_below_the_gap": 0.221, "electronic_polarisability_Å3_per_formula_unit": 40.6, "electronic_permittivity_tensor": [[8.64, 0, 0], [0, 8.64, 0], [0, 0, 5.76]], "born_charges_e": [{"site": "Hg", "mean": 2.54, "tensor": [[2.88, 0.14, -0.54], [0.14, 3.04, 0.31], [-0.07, 0.04, 1.71]]}, {"site": "As", "mean": 1.51, "tensor": [[2.06, 0, 0], [0, 2.06, 0], [0, 0, 0.41]]}, {"site": "Se1", "mean": -1.98, "tensor": [[-2.36, 0, 0], [0, -2.36, 0], [0, 0, -1.21]]}, {"site": "Se2", "mean": -1.71, "tensor": [[-2.37, 0.21, 0.04], [0.21, -2.12, -0.02], [-0.21, 0.12, -0.64]]}, {"site": "Br", "mean": -2.04, "tensor": [[-1.85, 0, 0], [0, -1.85, 0], [0, 0, -2.42]]}]}, "ground_state": {"method": "r²SCAN+rVV10", "program": "dft", "energy_above_hull_meV_per_atom": 0, "magnetic_order": "none"}, "notes_on_the_results": {"notes": ["Those differ slightly, which adds to the error of any difference between the runs, and can by itself fail a check.", "The field's first k-mesh was too coarse, so HSE06's response is from a finer one.", "Where the gap without exact exchange is narrow or closed, as it is here, HSE06's electronic permittivity can be far off."]}, "run_times": {"this_property": ["HSE06 single point (18 atoms, 18 k-points): 22 s on 16 vCPUs (AMD EPYC).", "HSE06 DFPT permittivity and Born charges with their ground state (18 atoms, 18 k-points): 11 min on 32 vCPUs (Intel Xeon).", "r²SCAN DFPT permittivity and Born charges with their ground state (18 atoms, 18 k-points): 81 s on 16 vCPUs (AMD EPYC).", "r²SCAN DFPT permittivity and Born charges with their ground state (18 atoms, 48 k-points, 100-point k-mesh for the density and further k-points of its own for the field's response): 75 s on 16 vCPUs (AMD EPYC).", "HSE06 DFPT permittivity and Born charges with their ground state (18 atoms, 48 k-points, further k-points of its own for the field's response): 18 min on 32 vCPUs (Intel Xeon).", "Together these used 16 vCPU-hours."]}}